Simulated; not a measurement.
{"formula": "InGaTiF6", "space_group": "C2", "property": "effective masses", "method": {"name": "r²SCAN+U without spin–orbit coupling or phonons, as the bare bands' conductivity masses, averaged over each edge's carriers at 300 K", "program": "The DFT code and BoltzTraP2 26.3.1", "known_error": "We have no test on bands as narrow as its electrons', whose masses depend strongly on the functional and the U, and whose real carriers often hop as small polarons."}, "notes": ["A carrier's mass is the harmonic mean over directions.", "The distance to the next band is the least at one k-point, among the states within 0.1 eV of the edge.", "A density-of-states mass gives the effective density of states at 300 K, and can lie under the conductivity mass where a band isn't parabolic.", "Coordinates of k are in the reciprocal axes of the conventional cell.", "The remaining notes are on the crystal's structure and ground state.", "In our tests on five chlorides and bromides, the gap in r²SCAN with a U was up to 1.5 eV too narrow. We have tested no fluoride, whose gap may be several eV too narrow."], "caution": "The crystal's structure or ground state is in some doubt; see the notes after the results.", "structure": {"cell": {"a": 4.931, "b": 14.258, "c": 4.927, "beta": 97.97}, "sites": [["In", "2a", 0, 0, 0], ["Ga", "2b", 0, 0.6685, 0.5], ["Ti", "2a", 0, 0.286, 0], ["F", "4c", 0.1837, 0.3815, 0.8355], ["F", "4c", 0.18, 0.1943, 0.8232], ["F", "4c", 0.2106, 0.782, 0.7038]], "relaxed_in": "r²SCAN+U (U = 1.4 eV on Ti)", "starting_structure": "a calculated one from the Alexandria database"}, "values": {"electron_mass_mₑ": 15, "electron_masses_by_direction_mₑ": {"along [101]": 9.5, "along [10−1]": 15, "along b": 29}, "electron_mass_within_layers_mₑ": 12, "electron_density_of_states_mass_mₑ": 12, "effective_density_of_conduction_states_at_300_K_per_cm3": 1.1e+21, "conduction_bottom_at": "near k = (0.45, 0, −0.53)", "distance_to_the_next_conduction_band_eV": 0.0, "hole_mass_mₑ": 1.7, "hole_masses_by_direction_mₑ": {"at 20° from the normal to the bc plane": 1.1, "along b": 1.9, "at 20° from c": 2.7}, "hole_mass_within_layers_mₑ": 1.6, "hole_density_of_states_mass_mₑ": 1.7, "effective_density_of_valence_states_at_300_K_per_cm3": 5.4e+19, "valence_top_at": "Γ", "distance_to_the_next_valence_band_eV": 1.69}, "ground_state": {"method": "r²SCAN+U", "program": "dft", "energy_above_hull_meV_per_atom": 150, "magnetic_order": "none"}, "notes_on_the_results": {"notes": ["The remaining notes are on the crystal's structure and ground state.", "The crystal's relaxation moved far from the starting structure."]}, "run_times": {"this_property": ["r²SCAN+U single point with band energies, 5 runs (9 atoms, 240 k-points): from 11 s (bands at 107 k-points) to 15 s (bands at 320 k-points) on 16 vCPUs (AMD EPYC), summing to 68 s.", "r²SCAN+U single point with band energies (9 atoms, 240 k-points, bands at 1 k-point): 25 s on 4 vCPUs (Intel Xeon).", "BoltzTraP2, band interpolation and Boltzmann transport (9 atoms, 4 bands, 472 irreducible k-points): 8 s on 4 vCPUs (AMD EPYC).", "Together these used 20 vCPU-minutes."]}}